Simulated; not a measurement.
{"material": "amorphous Y₀.₆Ti₀.₄O₁.₇ on GaN", "family": "amorphous insulators on GaN and silicon carbide", "design": {"channel": "GaN", "host": "Y", "guest": "Ti", "share": 0.4, "nitrogen": 0}, "what": "one cell of amorphous Y₀.₆Ti₀.₄O₁.₇", "formula": "Ti15Y22O63", "method": "Quenched from the melt with the learned potential PET-MAD, which also gave the vibrations, and relaxed with its cell in r²SCAN (our DFT code). The gap with vibrations is from one snapshot, so its difference from the gap at rest is noisy. A gap is at Γ. It passes over one filled level for every 20 anions, and up to as many empty ones that are spread over fewer than ten atoms. The optical permittivity is from r²SCAN in VASP.", "check_against_measurements": {"summary": "Barriers for holes were compared with 18 photoemission values from three groups, mostly of simple oxides on GaN. A change of insulator within one group's values was 0.63 eV off, against 1.03 eV for predicting no change, but among the metal oxides alone it was hardly better than predicting no change. Barriers for electrons failed the same check (1.6 eV off, no better than no change), and oxynitrides, the interface's own dipole and the other properties are unchecked.", "properties": {"barrier for holes": {"bar": "missed, with an error in a change of 0.63 eV, where 0.5 was allowed and predicting no change gives 1.03", "least_change_taken_as_resolved": "0.65 eV"}}, "failed": {"barrier for electrons": "an error in a change of 1.63 eV, against a bar of 0.50 and 1.60 for predicting no change"}}, "known_limit": "Against 12 measured cases on GaN and SiC, ten of this method's conduction edges were within about 0.8 eV, as often high as low. MgO's was about 3 eV too low, and that of an oxide of Al and Ti 1.5 eV too high. So a change in the barrier for electrons between insulators was no better than predicting none.", "caveats": ["By our own rule, a cell is partly crystallised if its cations' strongest Bragg peak is over half a perfect crystal's. Glassy ones have 0.15 to 0.4 of it, and some lie between.", "The hybrid's gaps of these glasses can miss those of real films by about 2 eV either way. Silica's is 9.9 eV against a measured 8.9 (Afanas'ev and Stesmans, 2000), and MgO's barriers on GaN are 2.3 eV for holes and 0.1 for electrons, against a measured 1.2 and 2.8 (Supardan and colleagues, 2019)."], "quench_ps": 13.8, "partly_crystallised": false, "density_g_cm3": 4.432, "optical_permittivity_zz": 4.016, "gap_ev": {"r2scan": 3.802, "hse06": 5.058, "dielectric_dependent_pbe0": 5.818, "dielectric_dependent_pbe0_with_vibrations": 5.753}, "cations": {"Ti": {"anions_around": 5.333, "median_bond_angstrom": 1.926}, "Y": {"anions_around": 6.727, "median_bond_angstrom": 2.3}}, "largest_force_left_ev_angstrom": 0.042, "structure_from_learned_potential": {"lattice_angstrom": [[11.138, 0.0, 0.0], [0.0, 11.138, 0.0], [0.0, 0.0, 11.138]], "sites_fractional": [["Y", 0.4128, 0.562, 0.7033], ["Y", 0.7356, 0.6481, 0.9129], ["O", 0.2373, 0.4106, 0.4968], ["Ti", 0.5104, 0.1893, 0.0383], ["Ti", 0.2101, 0.705, 0.1942], ["O", 0.3068, 0.2798, 0.2832], ["Y", 0.7317, 0.3677, 0.7123], ["Ti", 0.4083, 0.2322, 0.6641], ["O", 0.6121, 0.2329, 0.1808], ["O", 0.6202, 0.2946, 0.9401], ["Y", 0.6526, 0.5898, 0.4278], ["O", 0.4026, 0.1781, 0.9134], ["O", 0.2341, 0.0719, 0.3656], ["Ti", 0.0344, 0.1178, 0.3712], ["O", 0.588, 0.0606, 0.9813], ["O", 0.3075, 0.7411, 0.7916], ["O", 0.0032, 0.9366, 0.0011], ["Y", 0.505, 0.2691, 0.3453], ["O", 0.1996, 0.2215, 0.0767], ["O", 0.362, 0.703, 0.1003], ["Ti", 0.2257, 0.266, 0.447], ["Y", 0.011, 0.1596, 0.0136], ["O", 0.8548, 0.5252, 0.0059], ["O", 0.5754, 0.6969, 0.2579], ["O", 0.8401, 0.911, 0.2737], ["O", 0.4041, 0.0912, 0.1608], ["O", 0.8474, 0.5365, 0.7642], ["O", 0.3851, 0.2258, 0.5033], ["Y", 0.4577, 0.543, 0.1892], ["O", 0.2283, 0.8861, 0.2015], ["Y", 0.0173, 0.8918, 0.1846], ["O", 0.1053, 0.2449, 0.8444], ["Ti", 0.7101, 0.7961, 0.2229], ["O", 0.3799, 0.842, 0.3853], ["Ti", 0.8953, 0.5835, 0.6163], ["Y", 0.1395, 0.5744, 0.4513], ["Y", 0.4306, 0.8868, 0.1739], ["Y", 0.7736, 0.3445, 0.0801], ["O", 0.0166, 0.7085, 0.5695], ["Ti", 0.9528, 0.8998, 0.8519], ["O", 0.468, 0.9005, 0.6382], ["O", 0.8005, 0.1943, 0.6316], ["Y", 0.994, 0.4441, 0.8922], ["Y", 0.2724, 0.3321, 0.9161], ["Ti", 0.3883, 0.7982, 0.545], ["Y", 0.6542, 0.8235, 0.6753], ["O", 0.2616, 0.558, 0.2573], ["O", 0.9305, 0.0565, 0.8176], ["O", 0.1025, 0.1727, 0.5331], ["O", 0.2727, 0.658, 0.5854], ["O", 0.0877, 0.2785, 0.3378], ["O", 0.8175, 0.8091, 0.8202], ["O", 0.403, 0.8873, 0.9727], ["O", 0.0218, 0.5049, 0.3055], ["O", 0.5171, 0.6781, 0.5645], ["O", 0.8822, 0.1665, 0.3669], ["O", 0.6463, 0.0142, 0.743], ["Y", 0.9019, 0.3711, 0.4028], ["Ti", 0.4029, 0.7295, 0.9219], ["O", 0.0677, 0.0827, 0.2028], ["O", 0.139, 0.7491, 0.3474], ["Y", 0.7461, 0.1275, 0.877], ["O", 0.039, 0.951, 0.407], ["O", 0.5944, 0.4919, 0.7846], ["O", 0.8188, 0.1405, 0.0694], ["O", 0.8437, 0.3048, 0.8683], ["Y", 0.7352, 0.0852, 0.2502], ["O", 0.3966, 0.5477, 0.902], ["O", 0.1592, 0.4643, 0.9962], ["O", 0.5706, 0.2237, 0.6731], ["O", 0.0671, 0.6997, 0.1237], ["O", 0.086, 0.8838, 0.7545], ["O", 0.974, 0.337, 0.0892], ["O", 0.7752, 0.6981, 0.5719], ["O", 0.6359, 0.146, 0.4288], ["O", 0.749, 0.9461, 0.5413], ["O", 0.6163, 0.9329, 0.2102], ["O", 0.8029, 0.6949, 0.3345], ["Ti", 0.1506, 0.731, 0.6975], ["Y", 0.8851, 0.8318, 0.4621], ["O", 0.5236, 0.4596, 0.3538], ["O", 0.0876, 0.6142, 0.7763], ["O", 0.6097, 0.5349, 0.0402], ["O", 0.7855, 0.4394, 0.2604], ["Ti", 0.5299, 0.4444, 0.9368], ["O", 0.4283, 0.3715, 0.0591], ["Y", 0.114, 0.0991, 0.7109], ["Ti", 0.6853, 0.0996, 0.5838], ["Y", 0.8954, 0.5894, 0.1851], ["Ti", 0.2124, 0.9039, 0.3961], ["O", 0.3142, 0.1061, 0.713], ["O", 0.996, 0.4722, 0.5515], ["O", 0.7787, 0.7439, 0.0886], ["O", 0.5534, 0.7385, 0.8468], ["Ti", 0.2546, 0.1374, 0.206], ["O", 0.2313, 0.8798, 0.5553], ["O", 0.7686, 0.4646, 0.5376], ["Y", 0.4581, 0.0044, 0.827], ["Y", 0.1445, 0.3996, 0.1793], ["O", 0.3586, 0.3719, 0.7312]]}, "structure_after_r2scan": {"lattice_angstrom": [[11.202, -0.157, 0.095], [-0.157, 11.232, -0.08], [0.095, -0.08, 10.968]], "sites_fractional": [["Y", 0.4124, 0.5658, 0.7033], ["Y", 0.7384, 0.6439, 0.912], ["O", 0.2312, 0.4144, 0.5041], ["Ti", 0.5121, 0.195, 0.0342], ["Ti", 0.2127, 0.7087, 0.1958], ["O", 0.3057, 0.2862, 0.2852], ["Y", 0.7284, 0.3653, 0.7153], ["Ti", 0.407, 0.232, 0.6654], ["O", 0.6157, 0.2327, 0.1784], ["O", 0.6212, 0.2991, 0.9358], ["Y", 0.6591, 0.5829, 0.4252], ["O", 0.4033, 0.1823, 0.9099], ["O", 0.2345, 0.0744, 0.3653], ["Ti", 0.0317, 0.1181, 0.3729], ["O", 0.5844, 0.0648, 0.9779], ["O", 0.3061, 0.7351, 0.7959], ["O", 0.9983, 0.9391, 0.002], ["Y", 0.503, 0.2659, 0.3416], ["O", 0.1973, 0.2253, 0.0773], ["O", 0.3699, 0.7098, 0.1051], ["Ti", 0.2233, 0.2716, 0.45], ["Y", 0.0101, 0.1599, 0.0158], ["O", 0.8551, 0.5221, 0.0058], ["O", 0.5866, 0.6874, 0.2651], ["O", 0.8404, 0.912, 0.2752], ["O", 0.4034, 0.1009, 0.1623], ["O", 0.8479, 0.5333, 0.7664], ["O", 0.3812, 0.233, 0.5037], ["Y", 0.4575, 0.5457, 0.1949], ["O", 0.2277, 0.8874, 0.2008], ["Y", 0.0183, 0.8896, 0.1844], ["O", 0.106, 0.242, 0.8441], ["Ti", 0.714, 0.7929, 0.2239], ["O", 0.381, 0.847, 0.3791], ["Ti", 0.8938, 0.5823, 0.6164], ["Y", 0.1395, 0.5755, 0.452], ["Y", 0.4299, 0.9, 0.1686], ["Y", 0.7731, 0.3436, 0.0796], ["O", 0.017, 0.7066, 0.5714], ["Ti", 0.9506, 0.8988, 0.8512], ["O", 0.4676, 0.8986, 0.6369], ["O", 0.794, 0.1911, 0.6341], ["Y", 0.9949, 0.4416, 0.8899], ["Y", 0.2723, 0.3315, 0.9154], ["Ti", 0.3893, 0.7973, 0.5389], ["Y", 0.6502, 0.8193, 0.6746], ["O", 0.2611, 0.5626, 0.2594], ["O", 0.9298, 0.0525, 0.8135], ["O", 0.1001, 0.174, 0.5348], ["O", 0.2739, 0.6599, 0.5844], ["O", 0.0878, 0.2771, 0.3379], ["O", 0.8158, 0.8081, 0.8186], ["O", 0.3997, 0.891, 0.9679], ["O", 0.022, 0.5028, 0.3047], ["O", 0.5165, 0.6797, 0.5617], ["O", 0.881, 0.1651, 0.3665], ["O", 0.6446, 0.0109, 0.7408], ["Y", 0.9012, 0.3692, 0.4015], ["Ti", 0.4045, 0.7309, 0.9246], ["O", 0.0681, 0.0812, 0.2028], ["O", 0.1414, 0.7506, 0.3504], ["Y", 0.7494, 0.125, 0.8718], ["O", 0.0409, 0.9514, 0.409], ["O", 0.5954, 0.4942, 0.7839], ["O", 0.817, 0.1396, 0.0664], ["O", 0.8454, 0.3023, 0.8659], ["Y", 0.7336, 0.0811, 0.2484], ["O", 0.3995, 0.5496, 0.9061], ["O", 0.16, 0.4636, 0.9938], ["O", 0.5661, 0.2162, 0.674], ["O", 0.0711, 0.7006, 0.1241], ["O", 0.0867, 0.8822, 0.7565], ["O", 0.9726, 0.3372, 0.0907], ["O", 0.7748, 0.6945, 0.5747], ["O", 0.6293, 0.14, 0.4262], ["O", 0.7465, 0.9431, 0.5381], ["O", 0.6188, 0.9246, 0.2048], ["O", 0.8116, 0.6958, 0.3344], ["Ti", 0.152, 0.731, 0.7008], ["Y", 0.8864, 0.8308, 0.4659], ["O", 0.5226, 0.4551, 0.3542], ["O", 0.0849, 0.6157, 0.7793], ["O", 0.6109, 0.5366, 0.0426], ["O", 0.7844, 0.4416, 0.2641], ["Ti", 0.529, 0.4477, 0.9379], ["O", 0.4285, 0.3729, 0.0618], ["Y", 0.1139, 0.0956, 0.7104], ["Ti", 0.6814, 0.0935, 0.5811], ["Y", 0.8987, 0.5887, 0.1856], ["Ti", 0.2134, 0.9069, 0.397], ["O", 0.3111, 0.1046, 0.7111], ["O", 0.9938, 0.4721, 0.5514], ["O", 0.785, 0.7406, 0.0879], ["O", 0.5538, 0.7369, 0.8473], ["Ti", 0.2528, 0.1442, 0.2075], ["O", 0.235, 0.8795, 0.5563], ["O", 0.7689, 0.4602, 0.5387], ["Y", 0.4562, 0.0088, 0.8215], ["Y", 0.1444, 0.4017, 0.1792], ["O", 0.3619, 0.3739, 0.7311]]}, "run_times": ["r²SCAN and HSE06 on the channel's crystal in our DFT code (4 atoms): 11 s on 16 vCPUs (Intel Xeon).", "melt, quench and vibrations of the glass with PET-MAD, 6 runs (100 atoms): 2,021 to 2,573 s each on 4 vCPUs (AMD EPYC).", "r²SCAN relaxation of the glass in our DFT code, 6 runs (100 atoms): 117 to 569 s each on 16 vCPUs (AMD EPYC, Intel Xeon).", "levels of the glass in our DFT code, once with HSE06 and twice with dielectric-dependent PBE0, 6 runs (100 atoms): 233 to 410 s each on 16 vCPUs (AMD EPYC, Intel Xeon).", "melt and quench of the insulator on the channel with PET-MAD, 10 runs (285 atoms): 504 to 1,901 s each on 16 vCPUs (AMD EPYC, Intel Xeon).", "r²SCAN relaxation of the stack in our DFT code, 10 runs (375 atoms): 374 to 1,716 s each on 16 vCPUs (Intel Xeon)."]}